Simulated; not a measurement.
{"material": "amorphous Zr₀.₈Hf₀.₂O₂ on 4H-SiC", "family": "amorphous insulators on GaN and silicon carbide", "design": {"channel": "4H-SiC", "host": "Zr", "guest": "Hf", "share": 0.2, "nitrogen": 0}, "what": "one cell of amorphous Zr₀.₈Hf₀.₂O₂", "formula": "Hf7Zr28O70", "method": "Quenched from the melt with the learned potential PET-MAD, which also gave the vibrations, and relaxed with its cell in r²SCAN (our DFT code). The gap with vibrations is from one snapshot, so its difference from the gap at rest is noisy. A gap is at Γ. It passes over one filled level for every 20 anions, and up to as many empty ones that are spread over fewer than ten atoms. The optical permittivity is from r²SCAN in VASP.", "check_against_measurements": {"summary": "Barriers for holes were compared with 18 photoemission values from three groups, mostly of simple oxides on GaN. A change of insulator within one group's values was 0.63 eV off, against 1.03 eV for predicting no change, but among the metal oxides alone it was hardly better than predicting no change. Barriers for electrons failed the same check (1.6 eV off, no better than no change), and oxynitrides, the interface's own dipole and the other properties are unchecked.", "properties": {"barrier for holes": {"bar": "missed, with an error in a change of 0.63 eV, where 0.5 was allowed and predicting no change gives 1.03", "least_change_taken_as_resolved": "0.65 eV"}}, "failed": {"barrier for electrons": "an error in a change of 1.63 eV, against a bar of 0.50 and 1.60 for predicting no change"}}, "known_limit": "Against 12 measured cases on GaN and SiC, ten of this method's conduction edges were within about 0.8 eV, as often high as low. MgO's was about 3 eV too low, and that of an oxide of Al and Ti 1.5 eV too high. So a change in the barrier for electrons between insulators was no better than predicting none.", "caveats": ["By our own rule, a cell is partly crystallised if its cations' strongest Bragg peak is over half a perfect crystal's. Glassy ones have 0.15 to 0.4 of it, and some lie between.", "The hybrid's gaps of these glasses can miss those of real films by about 2 eV either way. Silica's is 9.9 eV against a measured 8.9 (Afanas'ev and Stesmans, 2000), and MgO's barriers on GaN are 2.3 eV for holes and 0.1 for electrons, against a measured 1.2 and 2.8 (Supardan and colleagues, 2019)."], "quench_ps": 14.1, "partly_crystallised": false, "density_g_cm3": 6.106, "optical_permittivity_zz": 4.471, "gap_ev": {"r2scan": 4.142, "hse06": 5.205, "dielectric_dependent_pbe0": 5.722, "dielectric_dependent_pbe0_with_vibrations": 5.58}, "cations": {"Hf": {"anions_around": 6.571, "median_bond_angstrom": 2.121}, "Zr": {"anions_around": 6.821, "median_bond_angstrom": 2.139}}, "largest_force_left_ev_angstrom": 0.039, "structure_from_learned_potential": {"lattice_angstrom": [[11.143, 0.0, 0.0], [0.0, 11.143, 0.0], [0.0, 0.0, 11.143]], "sites_fractional": [["O", 0.8216, 0.1848, 0.6283], ["Hf", 0.8849, 0.1241, 0.4754], ["Zr", 0.4344, 0.5747, 0.9788], ["O", 0.3033, 0.104, 0.5174], ["Zr", 0.3134, 0.7638, 0.5203], ["Zr", 0.9731, 0.1701, 0.7454], ["O", 0.1836, 0.9939, 0.9607], ["O", 0.7389, 0.5855, 0.2344], ["O", 0.4479, 0.0089, 0.3214], ["O", 0.1803, 0.6606, 0.3637], ["O", 0.447, 0.4104, 0.4806], ["O", 0.4435, 0.6699, 0.6624], ["O", 0.3179, 0.3196, 0.6568], ["Zr", 0.5426, 0.8481, 0.0284], ["O", 0.6707, 0.2657, 0.0889], ["Zr", 0.5314, 0.8128, 0.7266], ["Hf", 0.1456, 0.5828, 0.8679], ["Zr", 0.0803, 0.3668, 0.2873], ["Hf", 0.3561, 0.0532, 0.9545], ["Zr", 0.596, 0.6931, 0.301], ["O", 0.8348, 0.7261, 0.0407], ["O", 0.0753, 0.1968, 0.912], ["O", 0.7155, 0.3582, 0.2965], ["O", 0.8694, 0.2972, 0.83], ["O", 0.0974, 0.5497, 0.699], ["Zr", 0.6267, 0.4361, 0.1435], ["Zr", 0.3292, 0.2884, 0.1542], ["O", 0.1602, 0.9308, 0.1942], ["O", 0.1381, 0.4055, 0.4621], ["Zr", 0.7869, 0.8006, 0.5216], ["O", 0.5269, 0.0433, 0.0357], ["O", 0.4725, 0.9568, 0.8236], ["O", 0.4201, 0.9005, 0.5988], ["O", 0.1482, 0.4169, 0.9396], ["O", 0.7569, 0.4947, 0.7672], ["Zr", 0.9097, 0.8571, 0.877], ["O", 0.0421, 0.1318, 0.5598], ["Zr", 0.0927, 0.5827, 0.5116], ["Zr", 0.3617, 0.5246, 0.3625], ["O", 0.1208, 0.2633, 0.1352], ["O", 0.0752, 0.7593, 0.888], ["O", 0.365, 0.875, 0.0319], ["O", 0.1895, 0.2079, 0.349], ["Zr", 0.6772, 0.1181, 0.977], ["Zr", 0.0772, 0.0935, 0.0822], ["O", 0.532, 0.5159, 0.2893], ["O", 0.6873, 0.8489, 0.6583], ["O", 0.7093, 0.1385, 0.3828], ["O", 0.4673, 0.2667, 0.2712], ["Zr", 0.2448, 0.2998, 0.8285], ["O", 0.706, 0.6369, 0.4575], ["O", 0.5425, 0.1726, 0.5611], ["O", 0.9812, 0.926, 0.0348], ["O", 0.271, 0.6663, 0.9769], ["O", 0.9299, 0.6931, 0.5625], ["Zr", 0.9109, 0.5691, 0.7057], ["O", 0.9645, 0.5362, 0.3447], ["Zr", 0.9144, 0.6074, 0.1675], ["Zr", 0.9772, 0.3565, 0.9803], ["O", 0.9609, 0.5371, 0.8925], ["O", 0.2911, 0.1044, 0.1442], ["O", 0.5478, 0.4005, 0.7246], ["Zr", 0.7565, 0.5937, 0.9242], ["O", 0.2537, 0.433, 0.2476], ["O", 0.8991, 0.2006, 0.0599], ["O", 0.4344, 0.436, 0.0876], ["O", 0.6402, 0.1829, 0.8211], ["O", 0.3478, 0.2416, 0.9736], ["O", 0.1049, 0.2894, 0.7061], ["O", 0.5026, 0.6857, 0.1161], ["Hf", 0.1797, 0.8225, 0.0294], ["Zr", 0.7063, 0.3188, 0.7142], ["Zr", 0.8404, 0.9075, 0.1482], ["O", 0.6054, 0.5077, 0.9689], ["O", 0.8317, 0.7154, 0.7952], ["O", 0.6954, 0.3723, 0.5277], ["O", 0.9417, 0.049, 0.229], ["O", 0.8672, 0.9503, 0.4691], ["O", 0.4259, 0.7003, 0.376], ["O", 0.9297, 0.2644, 0.3512], ["O", 0.5686, 0.7253, 0.8918], ["O", 0.7475, 0.9391, 0.9674], ["O", 0.0825, 0.7121, 0.1452], ["Zr", 0.2748, 0.0441, 0.3251], ["Hf", 0.4117, 0.481, 0.6559], ["Hf", 0.57, 0.2866, 0.4253], ["Zr", 0.1875, 0.2467, 0.541], ["O", 0.6393, 0.848, 0.4121], ["O", 0.2915, 0.5661, 0.5299], ["O", 0.9037, 0.7855, 0.277], ["O", 0.8093, 0.473, 0.0543], ["O", 0.308, 0.1222, 0.7849], ["O", 0.0105, 0.4553, 0.1398], ["Zr", 0.0899, 0.8047, 0.3055], ["Hf", 0.6168, 0.9929, 0.3156], ["O", 0.2207, 0.8941, 0.4101], ["O", 0.9128, 0.4631, 0.5612], ["Zr", 0.808, 0.2083, 0.2171], ["O", 0.6451, 0.8484, 0.1889], ["Zr", 0.7965, 0.485, 0.4203], ["Zr", 0.4209, 0.0772, 0.6492], ["O", 0.7216, 0.0524, 0.1722], ["O", 0.3266, 0.4939, 0.8247], ["O", 0.1581, 0.7436, 0.5867], ["O", 0.9418, 0.9952, 0.7789]]}, "structure_after_r2scan": {"lattice_angstrom": [[10.966, 0.281, -0.234], [0.281, 10.917, -0.321], [-0.234, -0.321, 11.206]], "sites_fractional": [["O", 0.8349, 0.1815, 0.6008], ["Hf", 0.9079, 0.1187, 0.4455], ["Zr", 0.408, 0.5507, 0.0016], ["O", 0.3404, 0.117, 0.5081], ["Zr", 0.3186, 0.7861, 0.544], ["Zr", 0.9825, 0.1661, 0.7275], ["O", 0.1659, 0.9903, 0.9689], ["O", 0.7253, 0.5912, 0.2336], ["O", 0.4392, 0.9314, 0.2847], ["O", 0.145, 0.6843, 0.3744], ["O", 0.4328, 0.3978, 0.4822], ["O", 0.466, 0.6783, 0.6663], ["O", 0.3392, 0.3004, 0.6729], ["Zr", 0.5271, 0.831, 0.0282], ["O", 0.6664, 0.2595, 0.0728], ["Zr", 0.566, 0.8185, 0.7341], ["Hf", 0.1376, 0.5778, 0.873], ["Zr", 0.0802, 0.3755, 0.2885], ["Hf", 0.341, 0.0358, 0.9605], ["Zr", 0.5808, 0.719, 0.3053], ["O", 0.8232, 0.7209, 0.0409], ["O", 0.0839, 0.203, 0.8934], ["O", 0.7133, 0.3556, 0.2893], ["O", 0.8582, 0.2722, 0.8233], ["O", 0.0946, 0.5588, 0.6997], ["Zr", 0.6314, 0.4436, 0.1403], ["Zr", 0.3277, 0.2718, 0.1629], ["O", 0.1595, 0.9353, 0.2096], ["O", 0.1442, 0.4183, 0.4643], ["Zr", 0.7943, 0.8238, 0.4993], ["O", 0.5124, 0.0303, 0.0729], ["O", 0.5018, 0.9519, 0.8672], ["O", 0.4376, 0.9203, 0.6306], ["O", 0.1641, 0.4137, 0.946], ["O", 0.7588, 0.4832, 0.7612], ["Zr", 0.9041, 0.8692, 0.8583], ["O", 0.0639, 0.1367, 0.5389], ["Zr", 0.091, 0.6043, 0.5208], ["Zr", 0.3657, 0.5315, 0.372], ["O", 0.1331, 0.2684, 0.1283], ["O", 0.0656, 0.7556, 0.8923], ["O", 0.3458, 0.8523, 0.0127], ["O", 0.1975, 0.21, 0.341], ["Zr", 0.6374, 0.0979, 0.9604], ["Zr", 0.0799, 0.0884, 0.1059], ["O", 0.5353, 0.5136, 0.3077], ["O", 0.7047, 0.8722, 0.6465], ["O", 0.7169, 0.1354, 0.3633], ["O", 0.4732, 0.1904, 0.2854], ["Zr", 0.2433, 0.2829, 0.831], ["O", 0.6983, 0.6634, 0.4538], ["O", 0.5761, 0.1896, 0.5681], ["O", 0.9692, 0.9346, 0.0295], ["O", 0.2422, 0.6459, 0.0194], ["O", 0.926, 0.7022, 0.5686], ["Zr", 0.9033, 0.568, 0.7018], ["O", 0.95, 0.5284, 0.3412], ["Zr", 0.9054, 0.6089, 0.1756], ["Zr", 0.9879, 0.3535, 0.9812], ["O", 0.961, 0.5229, 0.8856], ["O", 0.286, 0.0904, 0.144], ["O", 0.5524, 0.4082, 0.7223], ["Zr", 0.7433, 0.5867, 0.9173], ["O", 0.2612, 0.4304, 0.2563], ["O", 0.9221, 0.2071, 0.0717], ["O", 0.4392, 0.4146, 0.1065], ["O", 0.6006, 0.1684, 0.7984], ["O", 0.3512, 0.227, 0.9834], ["O", 0.1113, 0.296, 0.6959], ["O", 0.4895, 0.6753, 0.1237], ["Hf", 0.1582, 0.8186, 0.0441], ["Zr", 0.703, 0.2999, 0.7013], ["Zr", 0.8393, 0.886, 0.1432], ["O", 0.5889, 0.5067, 0.9697], ["O", 0.8156, 0.7136, 0.7967], ["O", 0.6937, 0.3872, 0.524], ["O", 0.9435, 0.0365, 0.248], ["O", 0.9324, 0.9371, 0.4616], ["O", 0.419, 0.7121, 0.3911], ["O", 0.939, 0.2647, 0.3355], ["O", 0.5899, 0.7214, 0.8922], ["O", 0.7459, 0.9483, 0.9306], ["O", 0.0398, 0.7464, 0.1599], ["Zr", 0.2949, 0.0346, 0.3302], ["Hf", 0.4109, 0.4909, 0.6636], ["Hf", 0.579, 0.2854, 0.4251], ["Zr", 0.2018, 0.255, 0.5339], ["O", 0.6506, 0.889, 0.3901], ["O", 0.2955, 0.585, 0.5357], ["O", 0.8727, 0.7848, 0.2934], ["O", 0.8089, 0.4697, 0.0523], ["O", 0.3118, 0.1017, 0.7894], ["O", 0.0257, 0.4692, 0.1359], ["Zr", 0.0636, 0.8437, 0.333], ["Hf", 0.5913, 0.0177, 0.2663], ["O", 0.2208, 0.9116, 0.429], ["O", 0.9089, 0.4685, 0.5513], ["Zr", 0.8054, 0.2047, 0.2031], ["O", 0.6461, 0.8442, 0.1729], ["Zr", 0.7829, 0.4958, 0.4155], ["Zr", 0.4464, 0.1103, 0.6623], ["O", 0.7284, 0.0465, 0.1437], ["O", 0.3262, 0.5115, 0.8266], ["O", 0.1667, 0.765, 0.6104], ["O", 0.956, 0.9907, 0.7572]]}, "run_times": ["r²SCAN and HSE06 on the channel's crystal in our DFT code (8 atoms): 8 s on 16 vCPUs (Intel Xeon).", "melt, quench and vibrations of the glass with PET-MAD, 6 runs (105 atoms): 776 to 2,480 s each on 4 vCPUs (AMD EPYC, Intel Xeon).", "r²SCAN relaxation of the glass in our DFT code, 6 runs (105 atoms): 126 to 591 s each on 16 vCPUs (AMD EPYC, Intel Xeon).", "levels of the glass in our DFT code, once with HSE06 and twice with dielectric-dependent PBE0, 6 runs (105 atoms): 230 to 538 s each on 16 vCPUs (AMD EPYC, Intel Xeon).", "melt and quench of the insulator on the channel with PET-MAD, 10 runs (270 atoms): 775 to 1,828 s each on 16 vCPUs (AMD EPYC, Intel Xeon).", "r²SCAN relaxation of the stack in our DFT code, 10 runs (366 atoms): 192 to 492 s each on 16 vCPUs (AMD EPYC, Intel Xeon)."]}